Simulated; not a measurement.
{"material": "amorphous Fe₇₀B₂₀Co₁₀", "nominal_atomic_percent": {"B": 20.0, "Co": 10.0, "Fe": 70.0}, "how_its_cells_were_made": "The learned potential PET-OMat-S 1.0 cooled 4 melts of about 100 atoms (starting temperature 2500 to 2900 K) at 70 to 81 K/ps, with its pressure corrected to DFT's, to 45% of their starting temperature, and then to 300 K in a few ps. VASP, in r²SCAN at one k-point, with collinear spin from a ferromagnetic start, then relaxed each glass's atoms and volume at 0 K. So fast a quench leaves more disorder than a real glass has, and the composition may really crystallise or unmix.", "cell": "Number 4 of 4. One cell's values scatter about the glass's.", "atoms_in_the_cell": {"B": 20, "Co": 10, "Fe": 70}, "structure": {"method": "A learned potential's quench, relaxed in r²SCAN by VASP.", "cubic_cell_side_angstrom": 10.165, "positions_angstrom": {"B": [[6.7, 6.52, 4.2], [6.91, 6.56, 8.37], [9.1, 0.94, 0.1], [0.62, 3.88, 8.94], [7.13, 9.39, 1.99], [4.22, 4.97, 9.16], [1.2, 2.19, 3.42], [7.69, 8.08, 4.54], [3.93, 0.2, 1.13], [1.54, 7.72, 3.36], [3.4, 4.54, 7.68], [8.44, 3.32, 2.01], [2.19, 7.14, 6.44], [8.11, 3.83, 8.49], [5.83, 2.5, 0.03], [4.05, 1.84, 4.58], [0.23, 8.91, 7.52], [7.45, 9.37, 7.39], [5.22, 6.59, 5.26], [4.27, 9.74, 8.19]], "Co": [[5.48, 0.48, 3.01], [6.55, 3.61, 1.44], [4.31, 8.12, 6.35], [1.05, 7.35, 8.78], [9.76, 8.22, 4.02], [4.15, 2.25, 1.02], [10.02, 7.02, 6.59], [8.58, 7.91, 8.27], [6.33, 4.78, 5.35], [3.31, 6.7, 8.09]], "Fe": [[2.59, 3.68, 9.58], [3.24, 9.08, 2.57], [4.31, 4.59, 1.09], [6.12, 6.09, 1.83], [6.3, 9.52, 5.6], [3.34, 5.49, 5.8], [5.62, 8.23, 3.61], [3.8, 9.88, 4.74], [8.08, 1.23, 6.27], [7.31, 1.26, 1.39], [3.11, 1.31, 2.87], [7.54, 9.59, 9.88], [8.03, 5.33, 7.07], [9.74, 1.67, 2.07], [8.77, 6.11, 4.8], [1.81, 3.05, 1.58], [7.97, 10.06, 3.73], [0.57, 9.54, 9.53], [8.43, 5.3, 1.17], [5.31, 5.62, 7.34], [7.32, 7.19, 0.09], [2.62, 6.13, 0.06], [5.83, 8.43, 8.37], [2.08, 2.89, 7.4], [7.88, 7.51, 2.55], [4.25, 3.35, 5.99], [1.47, 8.05, 1.31], [2.12, 1.5, 5.19], [5.46, 8.78, 1.08], [2.18, 5.61, 2.61], [5.23, 0.55, 9.78], [9.1, 3.24, 0.09], [5.21, 2.99, 3.23], [7.45, 2.01, 9.12], [2.87, 3.58, 3.81], [4.69, 5.36, 3.6], [8.62, 3.64, 5.37], [6.95, 7.35, 6.35], [1.77, 0.48, 1.1], [2.9, 0.99, 9.12], [9.6, 2.94, 7.48], [10.11, 6.46, 2.53], [3.95, 1.05, 6.75], [6.52, 4.67, 9.44], [9.31, 9.46, 1.58], [4.72, 2.96, 8.5], [10.08, 3.99, 3.14], [5.06, 6.69, 9.82], [0.98, 3.68, 5.33], [1.49, 8.87, 5.43], [9.85, 1.52, 4.71], [6.0, 1.69, 5.18], [1.27, 5.25, 7.45], [7.69, 2.29, 3.6], [3.33, 7.36, 4.35], [0.71, 4.97, 0.59], [3.92, 7.03, 1.86], [0.95, 10.05, 3.33], [0.68, 1.88, 9.5], [6.12, 0.71, 7.68], [9.59, 7.39, 0.34], [3.36, 8.71, 9.91], [1.13, 6.14, 4.79], [8.97, 9.15, 5.98], [0.82, 0.75, 7.03], [6.7, 3.18, 7.07], [2.41, 9.02, 7.63], [9.03, 0.32, 8.23], [9.32, 5.49, 8.95], [7.53, 4.75, 3.31]]}}, "density": {"method": "The volume that VASP's r²SCAN gave after the learned potential's quench.", "known_error": "Against 31 measured amorphous metals it was 3% high on average, and its root-mean-square error in a change was 9%.", "g_per_cm3": 7.45}}